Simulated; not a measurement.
{"formula": "PbSe", "space_group": "Cm", "property": "band gap", "method": {"name": "HSE06, without phonons or spin–orbit coupling, but for the values that name the coupling", "program": "dft", "known_error": "In our tests on 56 compounds of Tl, Pb or Bi, HSE06 without spin–orbit coupling missed the measured gap by 0.5 eV on average, and was usually too wide."}, "notes": ["HSE06's band edges were sought on its k-mesh, at points where the ground state's bands lie at or near their edges, and where its own levels pointed to a narrower gap. So a place that symmetry doesn't fix is usually taken from those bands, and is only rough.", "The change that spin–orbit coupling makes to the gap is from HSE06 made self-consistent with it.", "In our tests on 16 gaps under 4 eV, HSE06 with the coupling was 0.2 eV narrower than measured on average, and it can be 1 eV narrower in an ionic crystal.", "Coordinates of k are in the reciprocal axes of the conventional cell."], "structure": {"cell": {"a": 11.742, "b": 4.222, "c": 8.009, "beta": 116.09}, "sites": [["Pb", "2a", 0, 0, 0], ["Pb", "2a", 0.1519, 0, 0.6566], ["Pb", "2a", 0.3314, 0, 0.2956], ["Se", "2a", 0.4095, 0, 0.7272], ["Se", "2a", 0.5954, 0, 0.3771], ["Se", "2a", 0.7672, 0, 0.02]], "relaxed_in": "r²SCAN+rVV10", "starting_structure": "a calculated one from the Alexandria database"}, "values": {"band_gap_eV": 1.4, "gap_type": "indirect", "valence_top_at": "near k = (0.17, 0, 0.25)", "conduction_bottom_at": "zone-boundary point k = (1, 0, 0)", "least_direct_gap_eV": 1.44, "least_direct_gap_at": "zone-boundary point k = (1, 0, 0)", "band_gap_with_spin_orbit_eV": 0.93, "least_direct_gap_with_spin_orbit_eV": 0.96}, "measured": ["Measured on PbSe (cubic, Fm-3m): band gap 0.27 eV (300 K).", "Measured on PbSe (Fm-3m): band gap 0.27 eV (approximate).", "Measured on PbSe (Fm-3m): band gap 0.28 eV (300 K).", "Measured on PbSe (rocksalt, Fm-3m): smallest direct gap 0.29 eV (300 K).", "Measured on PbSe (rocksalt, Fm-3m): smallest direct gap 0.29 eV (300 K, direct)."], "ground_state": {"method": "r²SCAN+rVV10", "program": "dft", "energy_above_hull_meV_per_atom": 77, "band_gap_eV": 1.18, "band_gap_with_spin_orbit_eV": 0.75, "magnetic_order": "none"}, "notes_on_the_results": {"notes": ["The remaining notes are on the crystal's structure and ground state.", "The crystal lies 77 meV per atom above another structure of this formula, a measured one (COD 9011360) in space group Fm-3m."]}, "run_times": {"this_property": ["HSE06 single point with band energies, 2 runs (6 atoms): 13 s (24 k-points, bands at 3 k-points) and 32 s (108 k-points, bands at 10 k-points) on 16 vCPUs (AMD EPYC).", "HSE06+SOC single point with band energies (6 atoms, 24 k-points, bands at 3 k-points): 74 s on 16 vCPUs (AMD EPYC).", "Together these used 32 vCPU-minutes."]}}